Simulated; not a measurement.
{"formula": "Ti3TaMo8", "space_group": "Immm", "property": "optical response and colour of a metal", "method": {"name": "r²SCAN", "program": "dft", "known_error": "In our tests on 21 metals, its reflectance near 633 nm missed the measured one by 4 percentage points in the median, but by 19 to 28 in copper, TiN and AuAl₂, and in an earlier test by 38 in VN."}, "notes": ["The spectrum is that of independent particles, without local fields or spin–orbit coupling. The free electrons' damping isn't calculated, but taken as 0.1 eV. The transitions between bands are smeared by 0.1 eV, and their lifetimes, which would smooth peaks and dips, are left out.", "A reflectance is a flat surface's at normal incidence, and the colour is that of its mirror reflection in daylight. They and ε are means over polarisations. The film is free-standing and has that mean ε, and the sunlight is AM1.5G. The sphere is far smaller than the wavelength, and a value for a range is a mean over photon energy.", "The lowest plasmon is taken as the first energy at which ε₁ rises through zero with an ε₂ under 2, or under 5 if that zero is sharp. The strongest peak of energy loss can lie far higher. Over 8 eV ε₁ often grazes zero, so the plasmon can be many eV wide, and another zero could have counted. Its energy hasn't been tested against measurement."], "values": {"unscreened_plasma_energy_of_free_electrons_eV": 5.84, "least_unscreened_plasma_energy_over_polarisations_eV": 4.4, "polarisation_of_plasmon_and_onset": "along b", "lowest_plasmon_eV": 11.0, "interband_onset_eV": null, "reflectance_percent": {"450 nm": 60, "550 nm": 58, "633 nm": 60, "650 nm": 60}, "permittivity_at_633_nm": {"ε1": 0.3, "ε2": 30}, "interband_ε2": {"0.5 eV": 54, "0.75 eV": 45, "1 eV": 34, "1.25 eV": 38, "1.5 eV": 37, "2 eV": 29, "3 eV": 21, "5 eV": 17}, "colour_CIELAB": {"L*": 81, "a*": 1, "b*": -1, "C*": 1}, "sunlight_absorbed_by_an_opaque_piece_percent": 36, "daylight_through_a_10_nm_film_percent": 14, "width_of_hyperbolic_range_eV": 0.0, "absorption_of_a_small_sphere_in_water_um2_per_um3": {"400 to 700 nm": 9.8, "700 to 1350 nm": 3.8}, "mean_interband_ε2_from_800_to_2500_nm": 41}, "structure": {"cell": {"a": 4.451, "b": 8.897, "c": 9.61}, "sites": [["Ti", "2a", 0, 0, 0], ["Ti", "4h", 0, 0.2516, 0.5], ["Ta", "2d", 0.5, 0, 0.5], ["Mo", "4i", 0, 0, 0.3269], ["Mo", "4j", 0.5, 0, 0.1721], ["Mo", "8l", 0, 0.2501, 0.1736]], "relaxed_in": "r²SCAN", "starting_structure": "a guess, made by putting other elements into another crystal's structure, and relaxing or resizing it with learned potentials"}, "ground_state": {"method": "r²SCAN", "program": "dft", "energy_above_hull_meV_per_atom": 1, "magnetic_order": "none"}, "notes_on_the_results": {"notes": ["The free electrons' plasma energy is 5.84 eV (6.3 along a, 6.6 along b and 4.4 along c). The plasmon is given for light polarised along b, where the crystal conducts best. That polarisation's ε₁ first rises through zero at 1.19 eV, but with an ε₂ of 38 that is too damped to count as a plasmon. The lowest zero that is sharp, or has little loss, is the plasmon at 11.00 eV.", "Up to 8 eV, the mean ε₂ of the transitions between bands has a local peak of 24 at 3.8 eV. For light polarised along b, the ε₂ of the transitions between bands is already over 1 at 0.3 eV, the lowest energy that is looked at, so no onset is given. A clear window, in which it stays under 1 just above the plasmon, is looked for only where the plasmon lies under 5 eV.", "At 633 nm, by axis, ε is 0.66 + 27i along a, 1.0 + 28i along b and −0.76 + 34i along c. Depending on the polarisation, it reflects 58% along a, 58% along b and 62% along c, a contrast of 4 points.", "The absorption of a small sphere of it in water has no strong, clear peak between 0.5 and 5 eV, but rises to 26 μm² per μm³ by 5 eV. The sphere's plasmon needs ε₁ near −3.5 and a small ε₂.", "From 1.20 eV to 1.80 eV, ε₁ is negative for one polarisation and positive for another, and that is the widest of several such stretches. But to count as hyperbolic it has to be larger in size than ε₂ in both, and no such range is 0.05 eV wide. Within that stretch it comes nearest at 1.52 eV, where ε is −5.9 + 36i along a, −5.0 + 37i along b and 7.2 + 41i along c."]}, "run_times": {"this_property": ["r²SCAN single point with independent-particle optics (12 atoms, 375 k-points, 200 bands, k·p interpolation between the k-points): 5.5 min on 4 vCPUs (Intel Xeon)."]}}